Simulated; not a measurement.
{"formula": "IrSbS", "space_group": "P2_13", "property": "barrier to an ion's migration", "of": {"ion": "S", "charge": -2, "mechanism": "vacancy", "path": "the easiest"}, "method": {"name": "r²SCAN in a supercell, on paths from nudged elastic bands in the learned potential PET-MAD", "program": "The DFT code, with UPET 0.3.1 and ASE 3.30 for the paths", "known_error": "For doubly charged ions in crystals without moments we have compared only four barriers with measurements, which plain r²SCAN missed by 0.1 to 0.3 eV, three of them too low; the highest of those barriers is about 2.7 eV."}, "notes": ["The barrier is the least energy, above the lowest form of one isolated vacancy, at which the hops that were found join into an endless path. The energy to make the vacancy, its binding to other defects, and zero-point motion are left out.", "The supercell has 48 atoms and repeats every 10.5 Å, with the crystal's lattice held. The vacancy is made by removing S²⁻, against a uniform background charge, so no polaron goes with it.", "The potential's own figures and the size corrections come from structures that the learned potential PET-MAD relaxed and DFT didn't. The potential was trained on r²SCAN, and has no notion of charge.", "Each energy has its own size correction, for the strain between the defect and its periodic copies, which the potential finds in a cell of 192 atoms. By a sum over point charges, the charge's interaction with its copies makes the barrier too high by about 0.9 eV divided by the static permittivity, which wasn't calculated.", "The search follows a limited number of forms and hops, and can miss a lower path.", "Fixed settings of the search for hops, unless a run says otherwise: BFGS relaxes the defect's forms to 0.015 eV/Å or for 150 steps, whichever comes first. Each hop is first relaxed halfway along, in up to 5 of the roomiest ways past the atoms in between. Only hops that may bear on a barrier, and a few more, get a band, by one of those ways. Another way gets one only if its middle lies below that band's top, so a lower way can be missed. A band starts with 5 to 9 images between its ends, and has springs of 1 eV/Å² and the improved tangent. FIRE moves it to 0.3 eV/Å or for 25 steps, and then, with its top image climbing and looser limits for the others, to 0.04 eV/Å or for 80 steps. A band that passes a resting place is split there. A top image that hasn't settled is then moved on its own, by BFGS. A hop is given up if its ends relax to other places, if over 0.12 eV/Å is left on its top image, or if an atom jumps over 2.2 Å between images. In a larger cell BFGS relaxes each form and saddle to 0.01 eV/Å or for 110 steps, with a saddle kept from moving along its unstable mode, or along its band if none is found. It counts as lost there if its fastest atom's distance to one of its 4 nearest neighbours changes by over 0.3 Å. Any band still running 120 minutes into the search is stopped, and so is any relaxation at 180 minutes.", "Fixed settings of the denser bands in PET-MAD: up to 12 hops that still have no saddle, and may decide the easiest path or the barrier that was asked for, get such bands from two starts, and keep the lower. Those have 7 to 35 images between their ends, whatever number the run has set, and springs of 5 eV/Å². FIRE moves them whole for up to 250 steps, and only then do their top images climb, by BFGS. They are given up 220 minutes into the search, and in this potential the search's other two limits on time are 180 minutes longer than usual.", "Fixed settings of DFT's correction of a hop: it takes up to 10 quasi-Newton steps, which start from the potential's force constants and move no atom over 0.2 Å. They end once the next is predicted to change the energy by under 0.02 eV, or 0.06 after the last that is allowed, and that change is added. A saddle whose first forces reach 0.15 eV/Å (rms) is also tested by a step off it, if any step is left.", "The values leave out spin–orbit coupling.", "The remaining notes are on the crystal's structure and ground state.", "The gap in r²SCAN is typically 20 to 30% too narrow, by our tests.", "With spin–orbit coupling a gap in r²SCAN is usually too narrow, so it needn't be nearer the real one than the gap without."], "caution": "Some of these results are doubtful; see the notes after them.", "structure": {"cell": {"a": 6.073}, "sites": [["Ir", "4a", 0.0119, 0.0119, 0.0119], ["Sb", "4a", 0.3779, 0.3779, 0.3779], ["S", "4a", 0.6164, 0.6164, 0.6164]], "relaxed_in": "r²SCAN", "starting_structure": "a calculated one from the Materials Project"}, "values": {"barrier_eV": 3.41, "path_crosses_the_crystal": "in all three directions", "hops_calculated_in_DFT": [{"between": "two S sites", "length_Å": 3.72, "direction": "along ⟨211⟩", "saddle_above_the_lowest_form_eV": 3.41}], "neighbours_of_the_moving_ion": {"at_the_limiting_saddle": "1 Ir at 2.17 Å and 2 Sb at 2.47 to 2.53 Å", "nearest_other_atom_there": "Ir at 2.57 Å", "nearest_Ir_there_had_they_not_moved": "1.96 Å", "nearest_Ir_when_it_is_on_its_lattice_site": "3 at 2.47 Å"}, "size_correction_in_the_barrier_eV": -0.03, "by_the_learned_potential_alone": {"barrier_eV": 3.57, "energies_along_the_limiting_hop_without_size_correction_eV": [0.0, 0.78, 2.83, 3.6, 3.51, 3.08, 1.96, 0.67, 0.0], "limiting_hop_bows_by_Å": 0.5}}, "ground_state": {"method": "r²SCAN", "program": "dft", "energy_above_hull_meV_per_atom": 0, "magnetic_order": "none"}, "notes_on_the_results": {"notes": ["On the potential's vacancy and saddle, r²SCAN found forces of 0.37 eV/Å (rms). Relaxing them in r²SCAN moved atoms by up to 0.59 Å. That took 3 steps for the vacancy and 4 steps for the saddle.", "The potential's own barrier is rough, as any over 3 eV is, since a potential learns few cells that are so squeezed.", "In the supercell the potential has 3.60 eV for the saddle that limits its own easiest path, and on the same structures, with no atom moved, a second potential, PET-OMat, has 3.52 eV."]}, "run_times": {"this_property": ["The learned potential PET-MAD, relaxations and nudged elastic bands for a vacancy's hops, then single points of the smaller cell in PET-OMat (47 atoms, at least 1 path, minima and saddles relaxed again with 191 atoms): 82 s on 16 vCPUs (AMD EPYC).", "The learned potential PET-MAD, finite-difference Hessian to precondition DFT's steps, 2 runs (47 atoms): 33 s each on 4 vCPUs (AMD EPYC).", "r²SCAN single point, 10 runs (47 atoms, 1 k-point, charged cell): 14 to 21 s each on 4 vCPUs (AMD EPYC), summing to 3.1 min.", "Together these used 39 vCPU-minutes."]}}